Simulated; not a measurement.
{"formula": "K10Po4Se", "space_group": "I4/m", "property": "relaxed structure and formation energy", "method": {"name": "r²SCAN+rVV10", "program": "our DFT code", "known_error": "On compounds with a large volume per atom in our tests, it missed measured formation enthalpies by 0.06 eV per atom and volumes by 1.7% on average."}, "notes": ["A learned potential took the relaxation's first steps, and DFT finished it. No distortion of lower symmetry was looked for, except any that an order of spins or orbitals brings, so the crystal may be unstable against one.", "The values with spin–orbit coupling rest on a further run, with no atom moved. All the others leave it out. In our tests on six compounds, our DFT code and VASP differed by 0.01 eV per atom on average in the coupling's effect on the formation energy.", "The hull is built from a list of measured and predicted phases of these elements, in the same method. Most of those were relaxed by a learned potential and then loosely by DFT, which in a few left the potential's cell as it was.", "Without spin–orbit coupling, which lowers free atoms of Tl, Pb, Bi and Po, the cohesive energy is too high.", "The density takes Po's mass number as 209.", "A label such as K1 counts that element's sites, in the structure's order.", "Our list of phases has no other structure of this formula, so none was compared.", "Nearly all the compounds of Po from which the hull is built are copies of like elements' compounds, so a missing competing phase is likelier than usual.", "Polonium has no stable isotope, so this crystal is radioactive.", "Without spin–orbit coupling, the gap in r²SCAN+rVV10 of a compound of Pb, Bi or Po can be far wider than the real one, as it is in PbTe and Bi₂Te₃.", "With spin–orbit coupling a gap in r²SCAN+rVV10 is usually too narrow, so it needn't be nearer the real one than the gap without."], "structure": {"cell": {"a": 12.893, "c": 8.167}, "sites": [["K", "4d", 0, 0.5, 0.25], ["K", "16i", 0.0962, 0.1919, 0.239], ["Po", "8h", 0.2027, 0.3992, 0], ["Se", "2a", 0, 0, 0]], "relaxed_in": "r²SCAN+rVV10", "before_relaxation": {"source": "a guess, made by putting other elements into another crystal's structure, with its cell estimated from like compounds, by learned potentials and a fit to DFT's volumes", "space_group": "I4/m", "cell": {"a": 12.927, "c": 8.175}, "sites": [["K", "4d", 0, 0.5, 0.25], ["K", "16i", 0.0968, 0.1933, 0.2409], ["Po", "8h", 0.2034, 0.3983, 0], ["Se", "2a", 0, 0, 0]]}}, "values": {"formation_energy_eV_per_atom": -1.103, "energy_above_hull_meV_per_atom": 11, "cohesive_energy_eV_per_atom": 2.55, "band_gap_eV": 2.01, "gap_is_direct": false, "least_direct_gap_eV": 2.05, "density_g_per_cm3": 3.19, "volume_Å3_per_atom": 45.25, "magnetic_order": "none", "formation_energy_with_spin_orbit_eV_per_atom": -1.049, "band_gap_with_spin_orbit_eV": 1.49, "least_direct_gap_with_spin_orbit_eV": 1.54, "dimensions_of_bonding": 3, "is_polar": false, "nearest_neighbours_Å": {"K–Se": 3.39, "K–Po": 3.56}, "neighbours": {"K1": "4 Po at 3.56 Å and 6 K (2 at 4.08 and 4 at 4.16 Å)", "K2": "1 Se at 3.39 Å, 3 Po (1 at 3.56 and 2 at 3.58 Å) and 6 K at 3.90 to 4.26 Å", "Po": "8 K (4 at 3.56 and 4 at 3.58 Å) [cube]", "Se": "8 K at 3.39 Å [SeK₈ cube]"}, "lowest_mixture_of_other_formulas": [{"formula": "K2Po", "space_group": "Pnma", "share_of_atoms": 0.8, "formation_energy_eV_per_atom": -1.07, "structure_is_by_analogy": true}, {"formula": "K2Se", "space_group": "Fm-3m", "share_of_atoms": 0.2, "formation_energy_eV_per_atom": -1.292, "structure_is_from": "the Materials Project"}], "energy_above_that_mixture_meV_per_atom": 11}, "notes_on_the_results": {"notes": ["The formation energy is relative to bcc K, simple cubic Po and trigonal Se.", "The relaxed crystal is itself among the listed phases, one built by analogy with a form of K₁₀Te₄Se.", "No moments survive from a start with parallel spins.", "The band gap is indirect, from the zone-boundary point k = (1, 0, 0) to Γ. The least direct gap lies at Γ. Here k is in the reciprocal axes of the conventional cell."]}, "run_times": {"relaxation_and_ground_state": ["The learned potential PET-MAD, first guess at the structure, which DFT may not use (15 atoms): 14 s on 4 vCPUs (AMD EPYC).", "Our DFT code, r²SCAN+rVV10 single point (15 atoms, 3×3×3 k-mesh, spin-polarised): 25 s on 16 vCPUs (AMD EPYC).", "Our DFT code, r²SCAN+rVV10 single point (15 atoms, 3×3×3 k-mesh): 76 s on 4 vCPUs (Intel Xeon).", "Our DFT code, r²SCAN+rVV10 relaxation, 2 runs (15 atoms): 58 s (81 k-points, 2 steps) and 2.4 min (3×3×3 k-mesh, 9 steps) on 16 vCPUs (Intel Xeon).", "Our DFT code, r²SCAN+rVV10 single point with band energies, 2 runs (15 atoms, 3×3×3 k-mesh): 16 s (bands at 27 k-points) and 16 s (bands at 23 k-points) on 16 vCPUs.", "Our DFT code, r²SCAN+rVV10+SOC single point with band energies, 2 runs (15 atoms, 3×3×3 k-mesh): 3.4 min (bands at 10 k-points) and 28 min (with a search for the band edges over many further k-points) on 16 vCPUs (Intel Xeon).", "Together these used 9.5 vCPU-hours."]}}